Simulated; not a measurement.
{"formula": "Rb2GdYO4", "space_group": "P-3m1", "property": "refractive index and optical absorption", "method": {"name": "r²SCAN by independent particles, moved to HSE06's gap, without excitons, local fields, phonons or spin–orbit coupling", "program": "dft", "known_error": "We have no test on magnets, and in our tests on 54 other crystals with direct gaps over 1.2 eV, it missed the refractive index measured below the gap by 3% on average."}, "notes": ["In a magnet one shift for all transitions is crude, and those within an ion's own shell, which colour many such crystals, are missing. r²SCAN misplaces the f levels of Gd, so the transitions from or to them are unreliable.", "The remaining notes are on the crystal's structure and ground state.", "The gap in r²SCAN is typically 20 to 30% too narrow, by our tests.", "r²SCAN can choose the wrong magnetic order, or give one to a crystal that really has none."], "caution": "Some of these results are doubtful; see the notes after them.", "structure": {"cell": {"a": 3.509, "c": 13.025}, "sites": [["Rb", "2d", "1/3", "2/3", 0.2513], ["Gd", "1a", 0, 0, 0], ["Y", "1b", 0, 0, 0.5], ["O", "2d", "1/3", "2/3", 0.5871], ["O", "2d", "1/3", "2/3", 0.9098]], "relaxed_in": "r²SCAN", "starting_structure": "a calculated one from the Open Quantum Materials Database"}, "values": {"refractive_index_at_long_wavelengths": 1.84, "electronic_permittivity": 3.39, "refractive_index_at_589_nm": 1.87, "refractive_index_at_589_nm_by_polarisation": {"across c": 1.89, "along c": 1.83}, "birefringence_at_long_wavelengths": 0.062, "birefringence_at_589_nm": 0.066, "abbe_number": 41, "onset_of_direct_absorption_at_1_per_μm_eV": 5.39, "onset_above_band_gap_eV": 0.18, "onset_of_direct_absorption_at_10_per_μm_eV": 5.7, "direct_absorption_at_589_nm_per_μm": 0, "efficiency_of_an_ideal_solar_cell_0.5_μm_thick_by_direct_absorption_percent": 0.0}, "ground_state": {"method": "r²SCAN", "program": "dft", "energy_above_hull_meV_per_atom": 1, "magnetic_order": "antiferromagnetic"}, "notes_on_the_results": {"notes": ["Every transition is moved up by 1.13 eV, which makes the least direct gap 5.20 eV, as in HSE06. That is also its band gap.", "The transition across r²SCAN's least direct gap is weak: its Kane energy 2|p|²/m is 0.25 eV, as a mean over polarisations (0.37 across c and 0.00 along c). The first transition at that point whose mean Kane energy is 1 eV or more lies 0.71 eV higher.", "Some polarisation reaches 1 per μm at 5.29 eV, and at 5.51 eV all of them do, a spread of 0.22 eV. By axis, it is first reached at 5.37 eV across c and 5.41 eV along c.", "Up to 12 eV, the mean ε₂, smoothed by 0.1 eV, has peaks of 2.6 at 6.8 eV, 3.0 at 8.0 eV, 4.2 at 10.1 eV and 4.0 at 11.7 eV.", "The order of its spins splits polarisations that the given structure makes alike, so the spread of the onsets is unsure, and the birefringence may owe something to that order.", "The onsets share the error of HSE06's gap. In our tests on crystals other than halides to which it gave 4 to 6 eV, HSE06 missed 14 measured band gaps by 0.4 eV on average, nearly always too narrow, and 28 edges of absorption by as much, either way."]}, "run_times": {"this_property": ["HSE06 single point with band energies (16 atoms, 36 k-points, bands at 4 k-points, spin-polarised): 77 s on 16 vCPUs (Intel Xeon).", "r²SCAN single point with independent-particle optics (16 atoms, 288 k-points, 161 bands, k·p interpolation between the k-points, spin-polarised): 80 s on 16 vCPUs (AMD EPYC).", "r²SCAN single point with independent-particle optics (16 atoms, 288 k-points, 1 k-point for the optics, 65 empty bands, spin-polarised): 54 s on 16 vCPUs (AMD EPYC).", "Together these used 56 vCPU-minutes."]}}